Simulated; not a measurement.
{"title": "Ca dissolved in orthorhombic MoN", "series": ["Ca in conducting nitrides, on a metal's site", "Guests in orthorhombic MoN, on the Mo site"], "method": "Plane-wave PAW DFT in our DFT code, in a neutral periodic cell of the ideal crystal, of fixed size, at 0 K, with no zero-point energy or spin–orbit coupling. The learned potential PET-OMat-S 1.0 proposed starting structures, and gives none of the values. r²SCAN relaxed them with quicker settings: a 2×2×2 k-mesh, a smearing of 0.2 eV, coarser grids, larger cores for a host's late metals, and plane waves that fade out around 390 eV. r²SCAN's energies are single points at those structures, on a 7×7×6 mesh (interpolated from a coarser one) with that cutoff at 510 eV and a search for lower electronic and magnetic states, and are extrapolated from a smearing of 0.1 eV to none. PBEsol, RPBE and optB86b-vdW gave single points on the coarse mesh, with spin only where r²SCAN has moments and with those structures stretched to each one's own lattice, and take r²SCAN's correction for the mesh.", "definitions": "A solution energy is that of putting one guest atom in the crystal, and is positive where that costs energy. The guest comes from face-centred cubic Ca. A removed host atom goes to a reservoir at either of two limits. Each is where the host meets that pure element (body-centred cubic Mo; N₂ gas) or, if that comes first, where the other element's vacancies cost nothing. Each method has its own limits, which are named as in r²SCAN. These are outer bounds, which ignore antisites, the host's other compounds and any that the guest would form. A relaxation volume is by how much the defect would swell the crystal at a fixed shape (which the bulk modulus also assumes), from the cell's pressure. The strain energy is roughly what that swelling would take off the solution energy, and hasn't been taken off. A route's highest saddle includes the making of any vacancy, and so is its activation energy in equilibrium, along its easiest direction. Routes and sites that aren't listed aren't compared, and may be lower.", "known_errors": "These solution energies haven't been checked against measurements. In compounds, activation energies were on average 51% off the measured ones, and 9 of 10 were too high. That misses our mark for the values. In tests, a final mesh 1.6 times as dense moved 9 solution energies by 0.03 eV on average (0.9% of their size, and 0.06 eV at most). Cells of twice the size moved 15 solution energies by 0.05 eV on average (1.4% of their size, and 0.19 eV at most). VASP in our DFT code's place moved 9 solution energies by 0.01 eV on average (0.3% of their size, and 0.03 eV at most).", "doubts": ["Some of these results are doubtful; see the notes after them."], "host": {"name": "orthorhombic MoN", "structure": "MnP type, a distortion of the NiAs stacking, as a model of the hexagonal δ phase, which is unstable at 0 K in r²SCAN", "space_group": "Pnma (62)", "r²SCAN lattice constants, Å": [5.619, 2.854, 5.016], "r²SCAN bulk modulus, GPa": 355, "supercell": "96 sites, at least 10.24 Å from their images", "formation energy, eV per atom": {"r²SCAN": -0.51, "PBEsol": -0.61, "RPBE": -0.22, "optB86b-vdW": -0.59}, "r²SCAN mean Bader charges, e": {"Mo": 1.48, "N": -1.48}, "r²SCAN chemical potentials, in eV from the pure elements'": {"Mo-rich": {"Mo": 0.0, "N": -1.03}, "N-rich": {"Mo": -1.03, "N": 0.0}}}, "sites": {"on the Mo site": {"solution energy, eV": {"against pure Mo": {"r²SCAN": -0.07, "PBEsol": -0.06, "RPBE": 0.01, "optB86b-vdW": -0.24}, "Mo-rich": {"r²SCAN": -0.07, "PBEsol": -0.06, "RPBE": 0.01, "optB86b-vdW": -0.24}, "N-rich": {"r²SCAN": -1.1, "PBEsol": -1.13, "RPBE": -0.43, "optB86b-vdW": -1.31}}, "agreement": "r²SCAN, PBEsol, RPBE and optB86b-vdW put its value against pure Mo from -0.24 to 0.01 eV, a spread of 357% of r²SCAN's value, and differ on its sign.", "in r²SCAN": {"guest's nearest atoms' distances, Å": {"N": [2.24, 2.26, 2.28, 2.29, 2.3, 2.33], "Mo": [2.8, 2.82]}, "guest's Bader charge, e": 1.31, "guest's Bader volume, Å³": 9.4, "guest's moment, μB": 0.0, "relaxation volume, Å³": 4.9, "those distances in the perfect crystal, Å": {"N": [2.15, 2.18, 2.18, 2.18, 2.18, 2.22], "Mo": [2.65, 2.65]}, "guest's distance from the site, Å": 0.13, "largest move of a host atom, Å": 0.19, "strain energy of the fixed cell, eV": 0.03, "atoms around the guest (x y z from it, Å)": "N 1.40 -1.50 -0.90; N 1.45 1.50 -0.87; N -1.48 1.49 0.90; N -1.40 0.02 -1.82; N -1.51 -1.49 0.89; N 1.55 -0.01 1.73; Mo -2.79 0.04 -0.16; Mo 2.81 -0.06 -0.15; Mo 0.05 -1.54 2.48; Mo 0.05 1.55 2.48; Mo 0.04 -2.95 0.12; Mo 0.04 2.95 0.12; Mo 0.06 1.51 -2.66; Mo 0.06 -1.49 -2.69"}}}, "compared": {"Mo-rich": {"each route's highest saddle over the guest on its lowest site, or in a pair with a vacancy where that lies lower, eV": {"by Mo vacancies": {"r²SCAN": 3.48, "PBEsol": 3.86, "RPBE": 3.09, "optB86b-vdW": 3.74}}, "such a pair's depth under the lowest site, with its vacancy paid for and with no clusters, eV": {"on Mo sites": {"r²SCAN": -0.28, "PBEsol": -0.56, "RPBE": 0.14, "optB86b-vdW": -0.53}}}, "N-rich": {"each route's highest saddle over the guest on its lowest site, or in a pair with a vacancy where that lies lower, eV": {"by Mo vacancies": {"r²SCAN": 3.2, "PBEsol": 3.3, "RPBE": 3.09, "optB86b-vdW": 3.21}}, "such a pair's depth under the lowest site, with its vacancy paid for and with no clusters, eV": {"on Mo sites": {"r²SCAN": 0.75, "PBEsol": 0.51, "RPBE": 0.58, "optB86b-vdW": 0.55}}}}, "notes_on_the_results": {"doubts": ["With the quicker settings the perfect supercell distorts by itself, and gains 0.07 eV. Its defects may distort it differently, so their energies are uncertain by about that much.", "The route by Mo vacancies has doubts, which its own record lists."]}, "run_times": ["r²SCAN relaxation of the perfect supercell, in our DFT code (96 atoms): 48 s on 16 vCPUs (AMD EPYC).", "r²SCAN single points at the full cutoff, on the fine mesh with a search for lower electronic states, and on the coarse mesh, in our DFT code (96 atoms): 607 s on 16 vCPUs (AMD EPYC).", "single points in PBEsol, RPBE, optB86b-vdW, in our DFT code (96 atoms): 63 s on 8 vCPUs (AMD EPYC).", "relaxations of a reference crystal or molecule in each functional, in our DFT code, 8 runs (1 to 8 atoms): 6 to 66 s each on 8 vCPUs (AMD EPYC).", "a search for single sites' forms with the learned potential PET-OMat-S 1.0, which only proposes structures (96 atoms): 34 s on 4 vCPUs (Intel Xeon).", "r²SCAN relaxations of one site, in our DFT code (96 atoms): 85 s on 8 vCPUs (AMD EPYC 9755).", "r²SCAN single points at the full cutoff, on the fine mesh with a search for lower electronic states, and on the coarse mesh, in our DFT code (96 atoms): 58 s on one H100.", "single points in PBEsol, RPBE, optB86b-vdW, in our DFT code (96 atoms): 11 s on one H100."]}